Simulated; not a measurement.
{"formula": "EuO", "space_group": "Fm-3m", "property": "Bader charges", "method": {"name": "r²SCAN, with Bader's analysis of the density", "program": "our DFT code", "known_error": "In our tests on over 100 crystals, our DFT code's and VASP's mean charges of an element differed by 0.01 e in the median, and by about 0.3 e at most, in perchlorates, where our DFT code's match a calculation with all the electrons."}, "notes": ["A Bader charge is not an oxidation state: in a salt it's usually smaller, and in an alloy it also counts how the atoms share the space.", "Our own script averages the atoms' charges, and gives any maximum of the density on a bond between two like atoms of a non-metal or metalloid to those atoms.", "Electrons between the atoms, as in an electride, count as an atom's unless the density has a maximum there.", "The remaining notes are on the crystal's structure and ground state.", "r²SCAN can make the volume of a compound of divalent Eu 5% too small.", "Going by its formulas, the lowest mixture of competing phases holds more trivalent Eu than the crystal does. r²SCAN binds that ion too weakly, and so puts the crystal too low against that mixture, by up to about 90 meV per atom.", "r²SCAN can choose the wrong magnetic order in a metal."], "caution": "The crystal's structure or ground state is in some doubt; see the notes after the results.", "values": {"mean_charges_e": {"Eu": 1.47, "O": -1.47}, "mean_basin_volumes_Å3": {"Eu": 17.9, "O": 14.2}}, "structure": {"cell": {"a": 5.047}, "sites": [["Eu", "4a", 0, 0, 0], ["O", "4b", 0.5, 0.5, 0.5]], "relaxed_in": "r²SCAN", "starting_structure": "a measured one from the Crystallography Open Database"}, "ground_state": {"method": "r²SCAN", "program": "our DFT code", "energy_above_hull_meV_per_atom": 0, "magnetic_order": "ferromagnetic"}, "notes_on_the_results": {"notes": ["The remaining notes are on the crystal's structure and ground state.", "Its volume ends 6% smaller than in the measured structure from which it began, which is beyond the usual error.", "r²SCAN puts europium's filled 4f states too high, which often closes a gap, and then makes its magnetic order unreliable. In that functional the crystal's electrons nearly fill whole bands, so the real one may well be a semiconductor."]}, "run_times": {"this_property": ["Our DFT code, r²SCAN single point with Bader charges (2 atoms, 20×20×20 k-mesh, spin-polarised): 17 s on 4 vCPUs (AMD EPYC)."]}}